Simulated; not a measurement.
{"formula": "Y3CrAl3Sn2", "space_group": "P-62m", "property": "plasma frequency and Fermi velocity", "method": {"name": "r²SCAN", "program": "The DFT code and BoltzTraP2 26.3.1", "known_error": "In our tests on 28 metals, its plasma frequencies missed the measured ones by 13% in the median and were mostly too high, most of all in the magnets Fe and FeSn, at 1.7 and 2.6 times the measured."}, "notes": ["BoltzTraP2 interpolated the bands from 296 irreducible k-points. The sums over the Fermi surface are at 300 K, without spin–orbit coupling. The plasma frequency is Drude's, unscreened. All electrons are taken to have one mean free path λ, which isn't calculated. Correlations that make electrons heavier are left out.", "These are the figures of the magnetic order that is given, and can change much with that order.", "The remaining notes are on the crystal's structure and ground state.", "r²SCAN puts the magnetic metals Cr, Fe and Co too low in energy beside many of their compounds, so one that has been made can seem unstable, most of all where that element is among its competing phases.", "r²SCAN can give a metal moments that are too large, or that the real one lacks, and can choose the wrong order."], "structure": {"cell": {"a": 7.252, "c": 4.399}, "sites": [["Y", "3f", 0.4002, 0, 0], ["Cr", "1a", 0, 0, 0], ["Al", "3g", 0.7744, 0, 0.5], ["Sn", "2d", "1/3", "2/3", 0.5]], "relaxed_in": "r²SCAN", "starting_structure": "a calculated one from the Alexandria database"}, "values": {"plasma_frequency_eV": 2.53, "rms_fermi_velocity_1e5_m_per_s": 4.82, "resistivity_times_mean_free_path_1e-16_ohm_m2": 37.9, "lowest_plasma_frequency_eV": 2.37, "highest_plasma_frequency_eV": 2.83, "resistivity_times_mean_free_path_along_best_axis_1e-16_ohm_m2": 32.8, "resistivity_times_mean_free_path_along_worst_axis_1e-16_ohm_m2": 41.2}, "ground_state": {"method": "r²SCAN", "program": "dft", "energy_above_hull_meV_per_atom": 55, "magnetic_order": "antiferromagnetic"}, "notes_on_the_results": {"notes": ["The plasma frequency is 2.37 eV in the ab plane and 2.83 along c, with a root mean square of 2.53. On their own k-mesh, these sums have 0.24 states per eV and atom at the Fermi level.", "The resistivity times λ is 41.2 × 10⁻¹⁶ Ω m² in the ab plane and 32.8 along c, with a harmonic mean of 37.9."]}, "run_times": {"this_property": ["r²SCAN single point with band energies, 7 runs (18 atoms, 294 k-points, spin-polarised): from 26 s (bands at 32 k-points) to 4.5 min (bands at 320 k-points) on 16 vCPUs, summing to 11 min.", "BoltzTraP2, band interpolation and Boltzmann transport, 4 runs (18 atoms, 16 bands): from 4 s (32 irreducible k-points) to 6 s (296 irreducible k-points) on 4 vCPUs (AMD EPYC), summing to 19 s.", "Together these used 3.1 vCPU-hours."]}}